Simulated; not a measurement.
{"formula": "BiHfSnO6", "space_group": "P4_2nm", "property": "band gap", "method": {"name": "HSE06, without phonons or spin–orbit coupling, but for the values that name the coupling", "program": "dft", "known_error": "In our tests HSE06 closed several narrow gaps, of up to 0.3 eV, and an optical one of 0.75 eV. A zero can also be false where the real crystal has a lower symmetry."}, "notes": ["The calculation keeps the crystal's symmetry, so it could miss a gap that needs orbitals or charges to order, or atoms to pair."], "caution": "The crystal's structure or ground state is in some doubt; see the notes after the results.", "values": {"band_gap_eV": 0.0, "band_gap_with_spin_orbit_eV": 0.0}, "structure": {"cell": {"a": 4.894, "c": 10}, "sites": [["Bi", "2a", 0, 0, 0], ["Hf", "2a", 0, 0, 0.3308], ["Sn", "2a", 0, 0, 0.6694], ["O", "4c", 0.1806, 0.1806, 0.5029], ["O", "4c", 0.1987, 0.1987, 0.824], ["O", "4c", 0.2023, 0.2023, 0.1794]], "relaxed_in": "r²SCAN", "starting_structure": "a calculated one from the Alexandria database"}, "ground_state": {"method": "r²SCAN", "program": "dft", "energy_above_hull_meV_per_atom": 104, "band_gap_eV": 0.0, "band_gap_with_spin_orbit_eV": 0.0, "magnetic_order": "none"}, "notes_on_the_results": {"notes": ["When HSE06 is made self-consistent with spin–orbit coupling, there is still no gap.", "The remaining notes are on the crystal's structure and ground state.", "By the formula's charges, its Bi has a partly filled s shell, so in the real crystal those ions may split into two valences and open a gap. In our tests BaBiO₃, SrBiO₃ and BiO₂ were metals with one Bi site, but had gaps in lower forms with two."]}, "run_times": {"this_property": ["HSE06 single point with band energies (18 atoms, 64 k-points, bands at 2 k-points): 39 s on 16 vCPUs (AMD EPYC).", "r²SCAN+SOC single point with band energies (18 atoms, 128 k-points, with a search for the band edges over many further k-points): 28 s on 16 vCPUs (AMD EPYC).", "HSE06+SOC single point with band energies (18 atoms, 64 k-points, bands at 1 k-point): 3.4 min on 32 vCPUs (AMD EPYC).", "Together these used 2.1 vCPU-hours."]}}